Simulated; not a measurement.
{"formula": "MoPt2", "space_group": "I4/mmm", "property": "Bader charges", "method": {"name": "r²SCAN, with Bader's analysis of the density", "program": "our DFT code", "known_error": "In our tests on over 100 crystals, our DFT code's and VASP's mean charges of an element differed by 0.01 e in the median, and by about 0.3 e at most, in perchlorates, where our DFT code's match a calculation with all the electrons."}, "notes": ["A Bader charge is not an oxidation state: in a salt it's usually smaller, and in an alloy it also counts how the atoms share the space.", "Our own script averages the atoms' charges, and gives any maximum of the density on a bond between two like atoms of a non-metal or metalloid to those atoms.", "Electrons between the atoms, as in an electride, count as an atom's unless the density has a maximum there.", "The values leave out spin–orbit coupling."], "caution": "The crystal's structure or ground state is in some doubt; see the notes after the results.", "values": {"mean_charges_e": {"Mo": 0.97, "Pt": -0.48}, "mean_basin_volumes_Å3": {"Mo": 12.4, "Pt": 16.6}}, "structure": {"cell": {"a": 2.756, "c": 12.017}, "sites": [["Mo", "2a", 0, 0, 0], ["Pt", "4e", 0, 0, 0.3402]], "relaxed_in": "r²SCAN", "starting_structure": "a calculated one from the Alexandria database"}, "ground_state": {"method": "r²SCAN", "program": "our DFT code", "energy_above_hull_meV_per_atom": 38, "magnetic_order": "none"}, "notes_on_the_results": {"notes": ["The remaining notes are on the crystal's structure and ground state.", "The crystal lies 38 meV per atom above another structure of this formula, one from the Materials Project in space group Immm."]}, "run_times": {"this_property": ["Our DFT code, r²SCAN single point with Bader charges (3 atoms, 4,608 k-points): 19 s on 4 vCPUs (Intel Xeon)."]}}